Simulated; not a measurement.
{"formula": "Gd3OSF5", "space_group": "Pm", "property": "refractive index and optical absorption", "method": {"name": "r²SCAN by independent particles, moved to HSE06's gap, without excitons, local fields, phonons or spin–orbit coupling", "program": "dft", "known_error": "We have no test on magnets, and in our tests on 54 other crystals with direct gaps over 1.2 eV, it missed the refractive index measured below the gap by 3% on average."}, "notes": ["In a magnet one shift for all transitions is crude, and those within an ion's own shell, which colour many such crystals, are missing. r²SCAN misplaces the f levels of Gd, so the transitions from or to them are unreliable.", "The remaining notes are on the crystal's structure and ground state.", "The gap of a halide in r²SCAN is typically 25 to 35% too narrow, by our tests.", "r²SCAN can choose the wrong magnetic order, or give one to a crystal that really has none."], "caution": "The crystal's structure or ground state is in some doubt; see the notes after the results.", "values": {"refractive_index_at_long_wavelengths": 1.88, "electronic_permittivity": 3.55, "refractive_index_at_589_nm": 1.92, "refractive_index_at_589_nm_by_polarisation": {"at 58° from c": 1.89, "at 29° from a": 1.9, "along b": 1.96}, "birefringence_at_long_wavelengths": 0.069, "birefringence_at_589_nm": 0.079, "abbe_number": 39, "onset_of_direct_absorption_at_1_per_μm_eV": 4.72, "onset_above_band_gap_eV": 0.03, "onset_of_direct_absorption_at_10_per_μm_eV": 5.17, "direct_absorption_at_589_nm_per_μm": 0, "efficiency_of_an_ideal_solar_cell_0.5_μm_thick_by_direct_absorption_percent": 0.0}, "structure": {"cell": {"a": 9.454, "b": 3.724, "c": 9.509, "beta": 119.56}, "sites": [["Gd", "1a", 0, 0, 0], ["Gd", "1a", 0.1671, 0, 0.6868], ["Gd", "1a", 0.4516, 0, 0.1384], ["Gd", "1b", 0.2725, 0.5, 0.3755], ["Gd", "1b", 0.5725, 0.5, 0.868], ["Gd", "1b", 0.7455, 0.5, 0.5573], ["O", "1a", 0.251, 0, 0.2196], ["O", "1a", 0.4321, 0, 0.8842], ["S", "1a", 0.539, 0, 0.6039], ["S", "1b", 0.1952, 0.5, 0.9337], ["F", "1a", 0.1429, 0, 0.4336], ["F", "1a", 0.7102, 0, 0.3917], ["F", "1a", 0.7551, 0, 0.9977], ["F", "1a", 0.9152, 0, 0.7054], ["F", "1b", 0.0123, 0.5, 0.1534], ["F", "1b", 0.2983, 0.5, 0.6458], ["F", "1b", 0.4906, 0.5, 0.3184], ["F", "1b", 0.5969, 0.5, 0.1224], ["F", "1b", 0.8235, 0.5, 0.8397], ["F", "1b", 0.9892, 0.5, 0.5559]], "relaxed_in": "r²SCAN", "starting_structure": "a calculated one from the Materials Project"}, "ground_state": {"method": "r²SCAN", "program": "dft", "energy_above_hull_meV_per_atom": 1, "magnetic_order": "antiferromagnetic", "kind_of_order_is_decided_in_this_method": false}, "notes_on_the_results": {"notes": ["Every transition is moved up by 1.22 eV, which makes the least direct gap 4.69 eV, as in HSE06. That is also its band gap.", "The transition across r²SCAN's least direct gap is weak: its Kane energy 2|p|²/m is 0.11 eV, as a mean over polarisations. That is summed over the 5 transitions within about 0.03 eV of the lowest. The first transition at that point whose mean Kane energy is 1 eV or more lies 1.41 eV higher.", "Some polarisation reaches 1 per μm at 4.70 eV, and at 5.00 eV all of them do, a spread of 0.30 eV. The first polarisation lies along b and the last at 41° from c, 90° apart.", "Up to 12 eV, the mean ε₂, smoothed by 0.1 eV, has peaks of 1.3 at 5.5 eV and 4.6 at 8.5 eV.", "The onsets share the error of HSE06's gap. In our tests on crystals other than halides to which it gave 4 to 6 eV, HSE06 missed 14 measured band gaps by 0.4 eV on average, nearly always too narrow, and 28 edges of absorption by as much, either way.", "The remaining notes are on the crystal's structure and ground state.", "The magnetic order is undecided, since the lowest states are too close to rank with confidence.", "The gap depends on the order: in r²SCAN and on the same k-points, another state, with a net moment of 7.0 μB per formula unit, has a gap that is 0.07 eV narrower."]}, "run_times": {"this_property": ["HSE06 single point with band energies (40 atoms, 12 k-points, bands at 4 k-points, spin-polarised): 2.3 min on 32 vCPUs (Intel Xeon).", "r²SCAN single point with independent-particle optics (40 atoms, 72 k-points, 36-point k-mesh for the optics, 469 bands, k·p interpolation between the k-points, spin-polarised): 9.1 min on 16 vCPUs (Intel Xeon).", "r²SCAN single point with independent-particle optics (40 atoms, 72 k-points, 1 k-point for the optics, 208 empty bands, spin-polarised): 2.8 min on 16 vCPUs (AMD EPYC).", "Together these used 4.4 vCPU-hours."]}}